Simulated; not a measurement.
{"material": "amorphous SiO₂/largely crystalline HfO₂ with an oxide layer of 50% Gd and 50% Nb", "family": "dipole layers between amorphous silica and largely crystalline hafnia", "design": {"dopant": "Nb", "codopant": "Gd", "share": 50}, "added_cations_1e14_per_cm2": {"Gd": 3.63, "Nb": 3.63}, "method": "Learned potentials made this structure. NEP89 quenched the two films, and PET-MAD relaxed them, and then, with every mass set to 25 u, melted the middle of the stack at 5000 K, held it at 3200 K for 4.5 ps, cooled it to 1400 K in 9 ps and then to 100 K, and relaxed it. r²SCAN in VASP at 420 eV (PAW, Γ point, dipole correction) then relaxed it for up to 12 steps, towards 0.12 eV/Å. Atoms tagged 0 stayed where the potentials put them, and those tagged 2 moved as one body. A threshold shift is the vacuum step of a blank, which is the same stack with a layer of HfO₂, less this stack's. The learned potential is poor for open 4f shells, so it melted Y in place of Gd, and only the DFT relaxation tells the two apart. There Gd is trivalent, with its 4f electrons held in the core, so their levels are left out of the gap. Our DFT code has no PAW file of Eu, Gd or Yb with 4f in the core, so VASP calculated these cells. The undoped ones are our DFT code's.", "check_against_measurements": "This method missed its check: for six elements, differences between mean shifts were 0.32 V off, where 0.25 was allowed and predicting no change gives 0.44. That supports a large change's direction, and not its size. The other quantities are unchecked. Measured with Gd alone, in other stacks: about −0.35 V from a cap of unknown dose, though +0.11 V without the gate's silicon overlayer (Caraveo-Frescas et al., Applied Physics Letters, 2012). No measured shift was compared for Nb.", "limits": "There is no silicon channel, gate metal or fixed charge, and the layer was put at the interface by hand. The potentials have no explicit long-range electrostatics. PET-MAD's energies favour large dipoles more than r²SCAN's do, so it probably exaggerates differences between layers. The slab's free faces can set its gap. The melt's height is fixed by an assumed volume for each oxide, which the added thickness mostly repeats.", "note": "This is one small glass. Its step scatters from glass to glass by 0.6 to 1.2 V, depending on the layer, so only the mean of many is a prediction. A state's shares are of its weight inside VASP's PAW spheres, and another division would give other shares.", "zero_of_the_shifts": "The blank only adds HfO₂ to HfO₂, which should shift nothing, yet its vacuum step lies 0.26 ± 0.05 V from that of the stack with no layer, for an unknown cause. So the zero of these shifts is unsure by about that much, and those from the blank were mostly more negative than the measured ones. This layer's mean shift is negative from the blank and positive from the stack with no layer, so the calculation doesn't show which way it moves a threshold.", "threshold_shift_of_all_cells_V": {"mean": -0.213, "standard_error": 0.074, "cells": 127, "mean_from_the_stack_with_no_layer": 0.05}, "r2SCAN": {"vacuum_step_hafnia_less_silica_eV": -1.503, "slab_gap_eV": 3.456, "highest_filled_state_shares": {"O": 0.92, "Si": 0.01, "Hf": 0.01, "Nb": 0.03, "Gd": 0.03}, "lowest_empty_state_shares": {"O": 0.14, "Si": 0.0, "Hf": 0.03, "Nb": 0.81, "Gd": 0.02}, "threshold_shift_V": 0.736, "largest_force_left_eV_per_angstrom": 0.09, "dopants": {"Gd": {"effective_coordination_number": 5.37, "oxygen_bond_angstrom": 2.277, "share_of_its_oxygens_on_Si": 0.35, "share_of_its_oxygens_on_Hf": 0.45}, "Nb": {"effective_coordination_number": 4.9, "oxygen_bond_angstrom": 1.941, "share_of_its_oxygens_on_Si": 0.24, "share_of_its_oxygens_on_Hf": 0.35}}, "Si_O_Si_bridges": 42, "oxygens_on_one_Si": 12, "O_O_bonds": 0}, "structure_from_the_learned_potentials": {"cell_angstrom": [10.5, 10.5, 30.0], "elements": "O Si Si O O Si Si O O Si O O O O O O Si Si O O O O O Si O O O O O Si O O Si Si Si O O O O O Si O Si O O Si O Si O O O O O O Si Si Si O Si O Si O O O O O Si Si Si O O O O O Hf O O O O O Hf O Hf O Hf O O O O Hf O O O O O Hf O Hf Hf O Hf O O Hf Hf O O O O Hf O O Hf O O Hf Hf O Hf Hf O Hf Hf O O O Hf O O O O Hf O Hf O O Hf Hf O O O O O O O O O O O Nb Gd Gd O O O O O Nb O O Gd O Nb O Gd O O Nb", "tags": "100010010110110111110011000011111010011100101100100110011100101100100111222212212121221211222221122221211212112212211212111111212112211222111111111111111111111111111111", "positions_angstrom": [[2.282, 6.354, 10.782], [0.858, 0.258, 6.862], [0.683, 7.931, 6.514], [0.767, 7.976, 8.144], [10.296, 1.086, 14.326], [5.648, 7.048, 6.768], [1.409, 3.101, 6.927], [4.84, 5.522, 12.934], [6.904, 7.275, 5.716], [1.394, 0.871, 14.415], [1.842, 0.308, 12.951], [8.52, 2.298, 8.389], [6.23, 0.069, 12.751], [6.097, 6.543, 15.2], [2.857, 6.079, 8.234], [3.944, 10.155, 11.596], [5.048, 5.414, 14.668], [9.241, 2.323, 14.145], [8.616, 7.809, 11.289], [1.718, 9.359, 10.625], [10.346, 3.455, 6.669], [1.143, 9.414, 5.98], [2.18, 2.172, 14.933], [8.503, 9.22, 10.525], [4.306, 6.373, 6.113], [8.108, 4.556, 7.168], [7.948, 8.412, 7.801], [8.141, 2.042, 5.916], [8.586, 10.368, 11.649], [7.827, 2.729, 9.809], [9.799, 5.506, 11.638], [3.536, 5.923, 15.027], [5.656, 6.24, 11.708], [8.178, 8.204, 6.18], [7.422, 0.902, 12.076], [1.36, 10.481, 8.385], [1.685, 6.778, 5.986], [2.412, 1.511, 10.612], [6.978, 9.355, 9.828], [3.322, 8.129, 13.376], [8.206, 0.493, 6.47], [6.148, 6.028, 7.917], [10.102, 3.914, 11.716], [6.993, 0.261, 7.565], [0.618, 1.458, 17.068], [2.402, 0.113, 11.433], [1.627, 2.932, 8.514], [8.802, 3.104, 6.993], [9.821, 9.394, 9.631], [5.395, 8.51, 7.498], [6.852, 3.969, 9.419], [9.064, 3.163, 10.756], [4.82, 6.132, 10.324], [9.749, 0.4, 6.984], [2.838, 5.842, 6.64], [2.119, 3.0, 10.052], [8.523, 6.25, 10.988], [7.152, 5.662, 11.639], [6.639, 9.308, 8.233], [1.596, 1.596, 6.294], [1.699, 0.257, 17.178], [2.412, 4.269, 6.354], [5.787, 7.819, 12.121], [6.98, 1.673, 10.688], [9.667, 7.594, 5.991], [8.064, 9.692, 5.475], [3.313, 5.684, 9.778], [0.899, 9.18, 9.235], [7.376, 5.182, 8.485], [8.44, 6.014, 9.379], [1.097, 3.658, 11.149], [3.361, 4.045, 9.997], [4.49, 6.57, 22.714], [4.16, 8.32, 24.525], [3.011, 10.07, 24.099], [6.969, 4.82, 24.478], [0.559, 4.827, 20.894], [9.413, 8.323, 24.522], [7.012, 10.074, 22.519], [3.404, 2.184, 19.984], [0.348, 1.32, 22.992], [3.132, 4.8, 20.44], [5.604, 4.82, 23.0], [8.406, 8.314, 20.689], [3.014, 3.07, 24.096], [1.717, 4.826, 24.475], [1.152, 9.828, 18.445], [7.017, 6.564, 22.517], [3.272, 6.623, 18.769], [7.308, 10.12, 20.375], [4.488, 3.07, 22.706], [4.486, 10.073, 22.714], [9.739, 6.574, 22.709], [1.715, 1.32, 24.465], [9.412, 4.826, 24.525], [1.942, 9.965, 20.463], [0.533, 8.464, 20.776], [8.268, 6.571, 24.102], [5.602, 1.322, 23.003], [9.41, 1.316, 24.52], [8.266, 3.071, 24.107], [3.582, 3.902, 17.597], [1.762, 3.074, 22.512], [1.866, 3.193, 20.455], [4.6, 4.938, 18.984], [7.018, 3.071, 22.52], [5.863, 1.241, 20.732], [9.738, 3.074, 22.716], [0.807, 1.274, 20.717], [4.727, 1.265, 18.871], [9.732, 10.07, 22.704], [6.971, 8.32, 24.47], [9.743, 4.837, 18.924], [1.762, 10.068, 22.511], [1.766, 6.57, 22.512], [7.214, 3.085, 20.331], [7.17, 6.628, 20.392], [4.157, 1.325, 24.524], [4.46, 8.273, 19.338], [3.014, 6.569, 24.1], [6.607, 5.097, 17.296], [2.003, 3.103, 16.747], [1.927, 6.477, 20.339], [4.934, 9.521, 14.876], [8.516, 3.11, 18.651], [1.037, 4.631, 16.016], [0.353, 4.824, 22.997], [0.387, 6.555, 19.026], [1.719, 8.322, 24.469], [4.187, 8.705, 17.245], [8.754, 6.738, 15.137], [8.266, 10.07, 24.101], [6.968, 1.325, 24.479], [9.738, 8.306, 19.162], [5.853, 8.366, 20.903], [4.159, 4.816, 24.519], [0.352, 8.324, 22.994], [5.6, 8.322, 23.0], [9.232, 5.353, 17.045], [5.828, 3.052, 18.808], [5.854, 4.812, 20.801], [8.357, 1.37, 20.605], [8.356, 4.934, 20.399], [3.012, 8.165, 20.773], [5.977, 9.876, 18.753], [8.009, 1.901, 13.173], [1.745, 10.139, 15.606], [8.793, 10.03, 18.796], [3.671, 10.174, 19.614], [0.048, 6.216, 15.666], [2.515, 6.106, 12.86], [9.843, 1.431, 18.918], [0.958, 6.736, 14.105], [3.078, 1.065, 17.45], [8.639, 2.801, 15.525], [7.192, 8.565, 16.6], [5.827, 1.036, 16.862], [4.868, 9.219, 12.93], [0.803, 3.435, 18.692], [5.734, 6.69, 18.991], [2.816, 7.949, 15.571], [8.278, 7.015, 18.555], [5.728, 9.66, 16.622], [5.485, 3.934, 15.016], [6.772, 3.082, 16.516], [0.824, 7.559, 16.622], [10.043, 3.482, 13.269], [7.545, 6.544, 16.604]]}, "structure_after_r2SCAN": {"cell_angstrom": [10.5, 10.5, 30.0], "elements": "O Si Si O O Si Si O O Si O O O O O O Si Si O O O O O Si O O O O O Si O O Si Si Si O O O O O Si O Si O O Si O Si O O O O O O Si Si Si O Si O Si O O O O O Si Si Si O O O O O Hf O O O O O Hf O Hf O Hf O O O O Hf O O O O O Hf O Hf Hf O Hf O O Hf Hf O O O O Hf O O Hf O O Hf Hf O Hf Hf O Hf Hf O O O Hf O O O O Hf O Hf O O Hf Hf O O O O O O O O O O O Nb Gd Gd O O O O O Nb O O Gd O Nb O Gd O O Nb", "tags": "100010010110110111110011000011111010011100101100100110011100101100100111222212212121221211222221122221211212112212211212111111212112211222111111111111111111111111111111", "positions_angstrom": [[2.248, 6.434, 10.724], [0.858, 0.258, 6.862], [0.683, 7.931, 6.514], [0.767, 7.976, 8.144], [10.067, 1.081, 14.209], [5.648, 7.048, 6.768], [1.409, 3.101, 6.927], [4.654, 5.551, 12.805], [6.904, 7.275, 5.716], [1.17, 0.934, 14.332], [1.711, 0.317, 12.929], [8.52, 2.298, 8.389], [6.201, -0.0, 12.737], [5.802, 6.73, 14.968], [2.857, 6.079, 8.234], [3.882, 10.286, 11.581], [4.816, 5.504, 14.516], [9.038, 2.346, 14.111], [8.585, 7.836, 11.319], [1.7, 9.366, 10.628], [10.346, 3.455, 6.669], [1.143, 9.414, 5.98], [1.888, 2.278, 14.843], [8.501, 9.242, 10.534], [4.306, 6.373, 6.113], [8.108, 4.556, 7.168], [7.948, 8.412, 7.801], [8.141, 2.042, 5.916], [8.57, 10.427, 11.624], [7.787, 2.703, 9.794], [9.715, 5.51, 11.654], [3.292, 5.934, 14.904], [5.557, 6.268, 11.645], [8.178, 8.204, 6.18], [7.334, 0.887, 12.039], [1.36, 10.481, 8.385], [1.685, 6.778, 5.986], [2.266, 1.55, 10.634], [6.985, 9.362, 9.823], [3.194, 8.081, 13.199], [8.206, 0.493, 6.47], [6.148, 6.028, 7.917], [10.002, 3.913, 11.722], [6.993, 0.261, 7.565], [0.276, 1.61, 16.931], [2.317, 0.146, 11.43], [1.627, 2.932, 8.514], [8.802, 3.104, 6.993], [9.817, 9.389, 9.633], [5.395, 8.51, 7.498], [6.852, 3.969, 9.419], [9.022, 3.125, 10.75], [4.8, 6.134, 10.226], [9.749, 0.4, 6.984], [2.838, 5.842, 6.64], [2.046, 3.039, 10.069], [8.446, 6.283, 11.007], [7.065, 5.691, 11.633], [6.639, 9.308, 8.233], [1.596, 1.596, 6.294], [1.343, 0.399, 17.08], [2.412, 4.269, 6.354], [5.696, 7.843, 12.007], [6.91, 1.646, 10.636], [9.667, 7.594, 5.991], [8.064, 9.692, 5.475], [3.282, 5.71, 9.766], [0.899, 9.18, 9.235], [7.376, 5.182, 8.485], [8.41, 6.032, 9.397], [1.027, 3.726, 11.179], [3.287, 4.077, 10.045], [3.963, 6.798, 22.564], [3.633, 8.547, 24.375], [2.484, 10.298, 23.949], [6.442, 5.048, 24.329], [0.027, 5.043, 20.734], [8.886, 8.551, 24.372], [6.484, 10.301, 22.37], [2.886, 2.431, 19.813], [-0.179, 1.548, 22.843], [2.6, 5.012, 20.321], [5.077, 5.047, 22.851], [7.881, 8.522, 20.566], [2.487, 3.298, 23.947], [1.19, 5.053, 24.325], [0.736, 10.0, 18.335], [6.49, 6.792, 22.368], [2.8, 6.829, 18.676], [6.828, 10.343, 20.267], [3.96, 3.298, 22.556], [3.959, 10.301, 22.565], [9.212, 6.802, 22.56], [1.188, 1.548, 24.315], [8.885, 5.053, 24.376], [1.463, 10.19, 20.33], [0.02, 8.708, 20.667], [7.74, 6.798, 23.952], [5.075, 1.55, 22.854], [8.883, 1.544, 24.371], [7.739, 3.299, 23.958], [3.11, 4.125, 17.483], [1.235, 3.302, 22.363], [1.333, 3.413, 20.299], [4.077, 5.142, 18.902], [6.491, 3.299, 22.371], [5.36, 1.47, 20.626], [9.211, 3.302, 22.567], [0.3, 1.506, 20.555], [4.254, 1.495, 18.787], [9.205, 10.298, 22.554], [6.444, 8.548, 24.321], [9.238, 5.112, 18.819], [1.235, 10.295, 22.362], [1.239, 6.798, 22.363], [6.723, 3.319, 20.214], [6.661, 6.827, 20.268], [3.63, 1.553, 24.375], [3.974, 8.482, 19.234], [2.487, 6.797, 23.95], [6.232, 5.324, 17.131], [1.581, 3.281, 16.608], [1.435, 6.701, 20.208], [4.59, 9.649, 14.807], [8.028, 3.382, 18.519], [0.676, 4.737, 15.716], [-0.174, 5.052, 22.848], [-0.072, 6.804, 18.899], [1.192, 8.55, 24.32], [3.791, 8.883, 17.164], [8.455, 6.965, 14.935], [7.738, 10.297, 23.951], [6.441, 1.552, 24.33], [9.24, 8.506, 19.09], [5.344, 8.562, 20.779], [3.632, 5.044, 24.37], [-0.175, 8.552, 22.844], [5.073, 8.549, 22.851], [8.886, 5.534, 16.865], [5.351, 3.286, 18.708], [5.33, 5.034, 20.684], [7.844, 1.602, 20.426], [7.84, 5.136, 20.31], [2.487, 8.392, 20.623], [5.517, 10.077, 18.685], [7.82, 1.967, 13.115], [1.459, 10.244, 15.54], [8.318, 10.216, 18.684], [3.226, 10.399, 19.558], [-0.257, 6.405, 15.476], [2.229, 5.971, 12.782], [9.36, 1.656, 18.695], [0.777, 6.971, 13.974], [2.711, 1.218, 17.358], [8.44, 2.791, 15.51], [6.835, 8.729, 16.571], [5.464, 1.242, 16.807], [4.733, 9.212, 12.88], [0.319, 3.688, 18.51], [5.252, 6.88, 18.865], [2.548, 8.039, 15.379], [7.891, 7.087, 18.507], [5.355, 9.857, 16.574], [5.317, 4.05, 14.88], [6.526, 3.237, 16.464], [0.575, 7.671, 16.498], [9.886, 3.502, 13.273], [7.206, 6.735, 16.423]]}, "run_times": ["melt and quench of 2 cells with the learned potential PET-MAD, 64 runs (168 atoms): 2,176 to 6,065 s each on 4 vCPUs (AMD EPYC, Intel Xeon).", "r²SCAN relaxation in VASP, 128 runs (168 atoms): 936 to 8,833 s each on 16 vCPUs (AMD EPYC, Intel Xeon).", "HSE06 single point in VASP, 4 runs (168 atoms): 1,689 to 2,091 s each on 16 vCPUs (AMD EPYC)."]}